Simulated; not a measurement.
{"formula": "Tl2HgNpBr6", "space_group": "R3", "property": "effective masses", "method": {"name": "r²SCAN+rVV10 without spin–orbit coupling or phonons, as the bare bands' conductivity masses, averaged over each edge's carriers at 300 K", "program": "The DFT code and BoltzTraP2 26.3.1", "known_error": "We have no test on magnets or on bands as narrow as its electrons', whose masses depend strongly on the functional, and whose real carriers often hop as small polarons."}, "notes": ["A carrier's mass is the harmonic mean over directions.", "The distance to the next band is the least at one k-point, among the states within 0.1 eV of the edge.", "A density-of-states mass is that of one band with both spins which would hold as many carriers.", "The moments are held in their order, which a real crystal may have lost at 300 K. Another order, even of nearly the same energy, can halve or double a heavy mass.", "Values are capped at 50 mₑ. A heavier mass is only rough, and the interpolation's noise can make it far too light.", "In reality an actinide's 5f bands are much changed by spin–orbit coupling and by correlation, which are left out, so the figures for any edge that is made of them are only a rough guide.", "Coordinates of k are in the reciprocal axes of the conventional cell.", "The remaining notes are on the crystal's structure and ground state.", "A partly filled 5f shell has several states in r²SCAN, and a calculation can end in one that is up to 0.1 eV per atom above the lowest, with another gap and another ranking of the magnetic orders.", "The ground state's moments on neptunium are the spins alone, without the orbital moments that spin–orbit coupling brings. The real moments on neptunium, and their order, may be quite different, or they may vanish.", "r²SCAN puts the filled 5f levels of neptunium too high and the empty ones too low, so the real gap may be much wider than r²SCAN's, as it was by 1.5 to 2 eV in our tests of three dioxides.", "r²SCAN+rVV10 can choose the wrong magnetic order, or give one to a crystal that really has none."], "caution": "The crystal's structure or ground state is in some doubt; see the notes after the results.", "structure": {"cell": {"a": 7.618, "c": 23.629}, "sites": [["Tl", "3a", 0, 0, 0], ["Tl", "3a", 0, 0, 0.4659], ["Hg", "3a", 0, 0, 0.1446], ["Np", "3a", 0, 0, 0.6367], ["Br", "9b", 0.069, 0.7448, 0.5684], ["Br", "9b", 0.0855, 0.3409, 0.371]], "relaxed_in": "r²SCAN+rVV10", "starting_structure": "a calculated one from the Alexandria database"}, "values": {"electron_mass_mₑ": 28, "electron_masses_by_direction_mₑ": {"in the ab plane": 22, "along c": "over 50"}, "electron_density_of_states_mass_mₑ": 14, "effective_density_of_conduction_states_at_300_K_per_cm3": 1.3e+21, "conduction_bottom_at": "zone-boundary point k = (0, 0.5, 1)", "distance_to_the_next_conduction_band_of_its_spin_eV": 0.0, "distance_to_the_conduction_bottom_of_the_other_spin_eV": 0.58, "hole_mass_mₑ": 2.0, "hole_masses_by_direction_mₑ": {"in the ab plane": 4.0, "along c": 1.0}, "hole_density_of_states_mass_mₑ": 1.6, "effective_density_of_valence_states_at_300_K_per_cm3": 5.1e+19, "valence_top_at": "Γ", "distance_to_the_next_valence_band_of_its_spin_eV": 0.27, "distance_to_the_valence_top_of_the_other_spin_eV": 0.2}, "ground_state": {"method": "r²SCAN+rVV10", "program": "dft", "energy_above_hull_meV_per_atom": 141, "magnetic_order": "ferromagnetic", "kind_of_order_is_decided_in_this_method": false}, "notes_on_the_results": {"notes": ["Electrons, whose edge lies at the zone-boundary point k = (0, 0.5, 1): 21.8 mₑ in the ab plane and 62 along c, with a harmonic mean of 27.8. Their density-of-states mass, that of one band with both spins which would hold as many carriers as all their valleys do, is 14.0 mₑ. At the edge's own wavevector, the next band of its spin lies 0.03 eV higher. Among the states within 0.1 eV of the edge, that vertical distance falls to zero. The other spin's edge lies about 0.58 eV higher.", "The remaining notes are on the crystal's structure and ground state.", "The crystal's relaxation moved far from the starting structure.", "The magnetic order is undecided, since the lowest states are too close to rank with confidence.", "The gap depends on the order: in r²SCAN+rVV10 and on the same k-points, another state, with opposed spins and no net moment, has a gap that is 0.08 eV wider."]}, "run_times": {"this_property": ["r²SCAN+rVV10 single point with band energies, 5 runs (10 atoms, 128 k-points, spin-polarised): from 2.1 min (bands at 35 k-points) to 5.5 min (bands at 320 k-points) on 16 vCPUs (Intel Xeon), summing to 16 min.", "BoltzTraP2, band interpolation and Boltzmann transport (10 atoms, 10 bands, 327 irreducible k-points): 6 s on 4 vCPUs (AMD EPYC).", "Together these used 4.3 vCPU-hours."]}}